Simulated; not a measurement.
{"film": "Rh", "face": "Rh(111)", "precursor": "Rh(EtCp)(cod)", "co_reactants": ["HCHO"], "abbreviations": {"EtCpH": "1-ethylcyclopentadiene, C7H10", "EtCp": "ethylcyclopentadienyl, C7H9", "cod": "1,5-cyclooctadiene, C8H12"}, "about": "A calculated cycle of thermal atomic layer deposition (ALD), in growth on one face of the film itself, so it says nothing of nucleation on another material. Its values are calculated, and use a measurement only where they say so. The precursor and the process may never have been tried, and volatility wasn't calculated. * marks an adsorbed species, (g) a gas and (s) a solid. Formulas show which atoms are joined, and no multiple bonds.", "caveat": "In rev-vdW-DF2's tests of this slab with Cl, CO and an adatom, a finer k-mesh than the energies' moved an energy of adsorption by up to 0.01 eV (0.6%), a wider cell (where the site was the same) by 0.04 eV (2.1%), and more held layers by 0.06 eV (3.0%), where the percentages are of those energies' mean size. The clean slab has no moment in rev-vdW-DF2, but r²SCAN+rVV10 has a magnetic state that is 3 meV an atom lower, which isn't used.", "series": ["Thermal ALD on Rh(111) with HCHO, in which the metal's precursor changes", "Thermal ALD on Rh(111) from Rh(EtCp)(cod), in which the co-reactant changes", "Thermal ALD from Rh(EtCp)(cod) and HCHO, in which the film or its face changes"], "conditions": "Rh(EtCp)(cod) at 10 Pa for 2 s, then HCHO at 100 Pa for 10 s, each followed by 5 s in vacuum.", "method": {"slab": "The slab was cut from the crystal at rev-vdW-DF2's lattice (a = 3.811 Å), and is 6.6 Å thick, with its lowest 50% of atoms held.", "dft": "Plane-wave PAW DFT in our DFT code. Each adsorbed fragment and each step was calculated alone on a slab about 11 to 14 Å wide. Learned potentials proposed poses and paths, and rev-vdW-DF2 gave the structures and the adsorbates' harmonic vibrations. r²SCAN+rVV10, optB88-vdW and RPBE are single points on those. optB88-vdW is close kin to rev-vdW-DF2, so their agreement shows little. RPBE has no dispersion, and can leave a molecule unbound on those structures, which acts as a false barrier to its landing, so its kinetics means little for bulky precursors.", "network": "The steps were listed by rule: the loss of each ligand, the scissions of small fragments, chosen transfers of H and of ligands, and the ways to volatile products. A step outside that list may be faster. A metal complex or silane that any of our cycles doses is taken only in the pose in which it lands, even where a step makes it on the face. Some have a form that is lower by 0.2 to about 2 eV, so such a step can be far too slow. A larger ligand breaks down only by the one or two routes that a rough search with the learned potential PET-MAD found easiest, and takes H in one order. That choice matters: for one Ru precursor, adding other cycles' carbon fragments cut the growth 7 to 600 times, and the precursor's own deposition thousands of times.", "rates": "Harmonic transition-state theory, on the adsorbates' own modes less a saddle's lowest, with those under 50 cm⁻¹ raised to that, and ideal gases with their full entropy. There's no tunnelling, and equivalent paths count once. Diffusion and a molecule's landing in its adsorbed state are assumed to have no barrier. An atom joins or leaves a solid, with no barrier, as a bare adatom. On a flat face a lone one usually lies well above the solid, so the last ligand may leave more easily at a real step or island. A metal atom can also do so with one of the face's O, as at a kink, and in a further run with one halogen. Either can give etching, which may or may not be real. Where DFT's layers of a compound film's own elements, or of Al or Zn, gather into islands, atoms also pass straight between those and the solids, which can speed etching as well as growth, though a step's values are a lone adatom's. Other atoms first have to leave theirs.", "simulation": "Our own mean-field rate equations, with 15 sites a nm² and nothing fitted to measurements, ran from the clean face for up to 100 cycles. Residues can go on building up for thousands, so even a growth that isn't marked as still changing may later fall, or stop. By-products never return, one with a metal, Si or B but no C or H leaves no faster than its vapour pressure in that functional allows (where it isn't also a reactant, and the calculated solids and 100 Pa of O2 can make it up; RPBE's is often many powers of ten above the others', and can give false etching), and the face keeps its structure. In a cycle, residues stay on top and block the face, and a solid that their chemical potentials favour is only noted. The precursor was also run by itself, on the steps that all its cycles on this face share, and once more with its metal's carbides, nitrides, oxides and phosphides free to grow and one atomic layer of the film within reach. Any carbon of its own can also become graphite, with no barrier, in a third such run, and in no other. In those three its own O, and its N except on a nitride, are crowded as its other fragments are. No other solid has a surface of its own, so the model can miss the growth of an oxide that ends a real window. The cycles ended sooner only where they repeated exactly, or were very slow to integrate. Any others are marked as still changing if their deposit varied by over 5% plus 0.005 atoms a nm² in the last 30, unless they swing. A swing's mean can depend on the time steps. Bare foreign adatoms that are under 1e-20 a site name no solid, unless the face also holds islands of them, or bare carbon chains.", "crowding": "A fragment's binding weakens as in DFT's layers of it, or of one with the same two or more atoms other than H, and steeply beyond the densest, which a small cell can make too sharp for a large ligand. Any other, and NH3, is raised by the layer's spreading pressure times its van der Waals footprint, and if it's volatile by at most its binding. Any attraction in DFT's layers is left out, unless single atoms gather into islands. A gas with a calculated vapour pressure counts as volatile above 1e-4 Pa, a sharp switch that can itself start or stop the growth. Only this cycle's own layers lend their curves, so another cycle on this face may crowd the same fragment differently. A molecule that may lie on top of the layer takes almost no room, so one that evaporates slowly can pile up past a layer. A metal complex's saddle is raised as its reactants are, and any other by the mean of its two sides. There are no hydrogen bonds between unlike species, so NH3 and H2O are hindered too much. In 5678 of our rev-vdW-DF2 calculations of a fragment or a saddle in a layer of another, made after this rule was chosen, the mean rise was 0.52 eV, and 0.80 eV by this rule, whose mean error was 0.50 eV (77% of the rises' mean size). 40% of those layers were of O, CO, Cl or F, and 75% on pure metals. A full layer can jam, since a step's products need their whole size in it, which can give a false lack of growth. Growth can be very sensitive to those sizes: making one residue 7% smaller cut one cycle's a hundredfold, and giving fragments that differ only in H their own sizes, in place of one, moved some onsets by over 200 K, in several functionals alike. The model also assumes that H crowds only H, that bare metal atoms crowd only each other, that a co-reactant's own O, N, halogen, Si, B, Al or Zn species crowd only each other (but for O beside a halide or oxide precursor), and that all the rest crowd each other. In DFT's layers those groups do crowd each other. The assumption stands in for a real layer's defects and for reactions on top of it, so the groups' amounts can add up to more than a real face holds. One further run has a single group. Where a layer was calculated in two cells, and its lone fragment binds more strongly in the wider one than in the narrower, that gain is left out, as is any smaller repulsion."}, "checks_against_measurements": ["This model missed our pass mark against published processes (70% of each outcome right, and temperatures within 50 K, better than guessing their median and 75% in order). So did an earlier version, whose cases guided its changes. It ran at its own doses, on flat faces, and is fitted to no case, but wasn't built blind to any. Growth counted, self-limited or not, at any temperature that the paper tried, unless one foreign solid stayed favoured. The figures are rev-vdW-DF2's. Its new cases are too few for a pass. Of 6 processes that grew the metal, it grew it in 3, but all of those are just old cases with one more dose. In 6 that grew an oxide or a nitride, it grew no metal, but nothing else either. For 7 precursors, its temperatures of decomposition were a mean 219 K from the published ones (42% of the absolute temperature; +162 K with its sign), or 120 K (23%; +40 K) if their carbon can become graphite, against 85 K for guessing their median. Many of the published ones are only upper bounds, and one is disputed. On the old cases, which are no test of the changes, it grew the metal in 19 of the 24 that did (RPBE in 4, and rev-vdW-DF2 in 2 if every adsorbate crowds every other), and wrongly in 3 of the 11 that didn't. It was off by 78 K (16%; +58 K) in 18 lowest reported temperatures of growth, against 47 K for guessing, and by 267 K (50%; +255 K) in 8 of decomposition, or 126 K (24%; +37 K) with graphite, against 86 K. Temperatures outside 50 to 650 °C count as those ends, and without graphite 9 of the 15 precursors didn't decompose below 650 °C. Most of the processes that grew the metal burn the ligands of Ru, Rh or Ir, and none confirms the model's growth from a chloride, or of a silicide or an aluminide.", "Against the tabulated enthalpies of 26 whole reactions of 12 precursors (halides, carbonyls and RuO₄), for each molecule of precursor, the mean absolute error was 1.57 eV (47% of the mean size) in rev-vdW-DF2, 1.59 (47%) in r²SCAN+rVV10, 1.94 (57%) in optB88-vdW and 1.76 (52%) in RPBE. Every one was too far uphill in every method, so the methods' spread doesn't show this error. VASP repeated three of them in all but RPBE, and was a further 0.05 to 0.36 eV uphill (2% to 13% of the error). In rev-vdW-DF2, 93 differences between them of over 0.3 eV (5.1 on average) were 15% off, and 95% had the right sign. So rev-vdW-DF2 missed our pass mark (0.5 eV and 15%). For 3 that burn two precursors' ligands, the mean absolute error was 5.53 eV (8.9% of the mean size) in rev-vdW-DF2, 4.46 (7.1%) in r²SCAN+rVV10, 5.67 (9.1%) in optB88-vdW and 4.88 (7.8%) in RPBE. So rev-vdW-DF2 missed our pass mark (the same).", "Against 15 barriers of small molecules on Ru, Rh, Ir and NiAl, derived from measurements (three are those of functionals that match molecular beams, one of them RPBE), the mean absolute error was 0.41 eV (46% of the mean size) in rev-vdW-DF2, 0.50 (55%) in r²SCAN+rVV10, 0.35 (39%) in optB88-vdW and 0.16 (18%) in RPBE. On average rev-vdW-DF2 put the 7 from the gas 0.56 eV (77%) too low, the 5 splittings on the surface 0.29 eV (31%) too low and the 3 recombinations 0.28 eV (22%) too high. In rev-vdW-DF2, 29 differences between them of over 0.2 eV (0.87 on average) were 58% off, and 86% had the right sign. So rev-vdW-DF2 missed our pass mark (0.2 eV and 25%, with differences under 50% off and 85% right in sign). RPBE met it. Trends between faces are barely tested. No measured case had a halogen, a precursor or a large ligand, or was on Mo or a silicide.", "Against 9 binding energies of H, O and small molecules on Ru, Rh and Ir, derived from measurements, the mean absolute error was 0.33 eV (29% of the mean size) in rev-vdW-DF2, 0.49 (43%) in r²SCAN+rVV10, 0.33 (29%) in optB88-vdW and 0.29 (25%) in RPBE. In rev-vdW-DF2, all of them were too strong. RPBE's error is mostly that of NH₃ and two alkanes, which it binds too weakly or not at all. In rev-vdW-DF2, 7 differences between them of over 0.2 eV (0.61 on average) were 25% off, and 100% had the right sign. So rev-vdW-DF2 missed our pass mark (0.2 eV and 25%, with differences under 50% off and 85% right in sign). Trends between faces are barely tested. No measured case had a halogen, a precursor or a large ligand, or was on Mo or a compound."], "this_network": {"fragments": 92, "steps": {"with a saddle": 123, "with an estimated top": 2}, "layers": 12}, "how_steps_are_given": "Each functional's list is the reaction energy and the barrier (electronic, in eV), and log10 of the rate constant per second at 200, 300 and 400 °C. All are for the bare face, and count from reactants that lie apart, so crowding changes them. A rate is the constant times each reactant's coverage, and a landing's is for one site at its dose's pressure. The bonds and the prefactor are rev-vdW-DF2's, and the prefactor goes with the electronic barrier at 300 °C. The lists of fastest steps rank only scissions, chosen transfers and desorption, and not additions or most other reverse steps, which may be faster.", "cycle": {"simulation": "rev-vdW-DF2's at 400 °C", "outcome": "no growth of Rh, with solid C favoured", "route": "A closed route for one unit of film, which doesn't run at any useful rate. It's pieced together from the commonest steps in any of that simulation's cycles, with a preference for taking up a co-reactant and for ordinary by-products.", "net": {"reaction": "Rh(EtCp)(cod)(g) + 39/2 HCHO(g) → Rh(s) + 39/2 CO(g) + 15 CH4(g)", "electronic energy, and free energy at 200, 300 and 400 °C with each gas at 1 bar, in eV": {"rev-vdW-DF2": [-6.92, -17.12, -19.13, -21.1], "r²SCAN+rVV10": [-7.88, -18.08, -20.08, -22.06], "optB88-vdW": [-7.8, -18.0, -20.0, -21.98], "RPBE": [-10.54, -20.74, -22.75, -24.72]}, "agreement": "The functionals agree on the sign at 300 °C, where they differ by up to 3.62 eV, or 18% of its mean size.", "by_other_methods": {"about": "Enthalpy at 298 K, partly from measurement. The gases and the solid's free atoms are in each method, in Gaussians, with rev-vdW-DF2's vibrations. The atoms condense by their elements' measured enthalpies of sublimation (CRC Handbook, 2000), and a compound forms from its elements in rev-vdW-DF2. It has no spin–orbit coupling, whose lowering of a heavy atom would put deposition further downhill. No rate or simulation uses it. Against the tabulated enthalpies of 12 reductions of gaseous halides and oxides by H₂, the mean absolute error was 0.46 eV (20% of the mean size) in ωB97M-V, 0.55 (23%) in ωB97M(2) and 0.35 (15%) in CCSD(T). So ωB97M-V missed our pass mark (0.5 eV and 15%). On the 26 reactions by which the slabs' methods were checked, the mean absolute error was 0.72 eV (21% of the mean size) in ωB97M-V, 0.85 (25%) in ωB97M(2) and 0.32 (9.4%) in CCSD(T). On the 3 that burn ligands, the mean absolute error was 1.68 eV (2.7% of the mean size) in ωB97M-V, 1.68 (2.7%) in ωB97M(2) and 0.32 (2.1%) in CCSD(T) (on the 1 that gave a value). No scored case had Rh or Ir.", "enthalpy_at_25_°C_eV": {"CCSD(T)": -13.59, "ωB97M-V": -13.71, "ωB97M(2)": -13.48}}}, "doses": [{"dose": "Rh(EtCp)(cod)", "sum": "Rh(EtCp)(cod)(g) + 2 CCHC* → Rh(s) + CCHCHCHC* + 4 CCHCHC* + 12 H*", "steps": [{"step": "Rh(EtCp)(cod)(g) → Rh(EtCp)(cod)*", "rev-vdW-DF2": [-1.56, 0.0, 3.7, 3.6, 3.6], "r²SCAN+rVV10": [-1.96, 0.0, 3.7, 3.6, 3.6], "optB88-vdW": [-1.63, 0.0, 3.7, 3.6, 3.6], "RPBE": [0.37, 0.37, -5.2, -4.4, -3.8]}, {"step": "Rh(EtCp)(cod)* → Rh(cyclo[C(CHCH3)CHCHCHCH])(cod)* + H*", "rev-vdW-DF2": [-1.87, 0.33, 10.4, 10.8, 11.1], "r²SCAN+rVV10": [-2.1, 0.25, 11.3, 11.5, 11.7], "optB88-vdW": [-1.77, 0.48, 8.8, 9.5, 10.0], "RPBE": [-0.56, 0.69, 6.6, 7.6, 8.4], "bonds_at_the_saddle": "C–H 1.43 Å", "log10_prefactor": 13.7}, {"step": "Rh(cyclo[C(CHCH3)CHCHCHCH])(cod)* → Rh(cod)* + cyclo[C(CHCH3)CHCHCHCH]*", "rev-vdW-DF2": [-0.7, 0.05, 12.8, 12.9, 12.9], "r²SCAN+rVV10": [-0.78, 0.04, 12.9, 13.0, 13.0], "optB88-vdW": [-0.7, 0.05, 12.8, 12.9, 13.0], "RPBE": [-1.11, 0.03, 13.0, 13.1, 13.1], "bonds_at_the_saddle": "Rh–C 2.34 Å", "log10_prefactor": 13.3}, {"step": "Rh(cod)* → Rh(cyclo[CH2CH2CHCHCH2CHCHCH])* + H*", "rev-vdW-DF2": [0.12, 0.98, 3.3, 4.9, 6.0], "r²SCAN+rVV10": [0.09, 0.9, 4.1, 5.5, 6.6], "optB88-vdW": [0.18, 1.06, 2.4, 4.2, 5.4], "RPBE": [0.2, 1.36, -0.8, 1.5, 3.2], "bonds_at_the_saddle": "C–H 1.18 Å", "log10_prefactor": 13.5}, {"step": "Rh(cyclo[CH2CH2CHCHCH2CHCHCH])* → Rh* + cyclo[CH2CH2CHCHCH2CHCHCH]*", "note": "Its top is the highest of several saddles.", "rev-vdW-DF2": [0.19, 1.14, 1.4, 3.3, 4.5], "r²SCAN+rVV10": [-0.02, 1.01, 2.8, 4.4, 5.5], "optB88-vdW": [0.3, 1.21, 0.6, 2.6, 4.0], "RPBE": [1.02, 1.96, -7.3, -4.0, -1.6], "bonds_at_the_saddle": "Rh–C 2.02 Å", "log10_prefactor": 13.3}, {"step": "cyclo[CH2CH2CHCHCH2CHCHCH]* → cyclo[CH2CHCHCHCH2CHCHCH]* + H*", "rev-vdW-DF2": [-0.43, 0.4, 9.9, 10.5, 10.9], "r²SCAN+rVV10": [-0.5, 0.38, 10.1, 10.6, 11.0], "optB88-vdW": [-0.34, 0.5, 8.9, 9.6, 10.2], "RPBE": [-0.25, 0.55, 8.4, 9.2, 9.8], "bonds_at_the_saddle": "C–H 1.48 Å", "log10_prefactor": 14.0}, {"step": "cyclo[CH2CHCHCHCH2CHCHCH]* → cyclo[CCHCH2CHCHCHCH2CH]* + H*", "rev-vdW-DF2": [0.06, 0.55, 8.6, 9.4, 10.0], "r²SCAN+rVV10": [0.03, 0.55, 8.5, 9.3, 9.9], "optB88-vdW": [0.13, 0.62, 7.8, 8.7, 9.4], "RPBE": [0.11, 0.61, 7.9, 8.8, 9.5], "bonds_at_the_saddle": "C–H 1.62 Å", "log10_prefactor": 14.2}, {"step": "cyclo[CCHCH2CHCHCHCH2CH]* → cyclo[CCCH2CHCHCHCH2CH]* + H*", "rev-vdW-DF2": [-0.12, 0.45, 9.4, 10.1, 10.5], "r²SCAN+rVV10": [-0.14, 0.46, 9.3, 10.0, 10.4], "optB88-vdW": [-0.06, 0.51, 8.8, 9.5, 10.1], "RPBE": [-0.08, 0.5, 8.9, 9.6, 10.1], "bonds_at_the_saddle": "C–H 1.57 Å", "log10_prefactor": 14.0}, {"step": "cyclo[CCCH2CHCHCHCH2CH]* → cyclo[CCCH2CHCHCCH2CH]* + H*", "rev-vdW-DF2": [-0.08, 0.58, 8.2, 9.0, 9.6], "r²SCAN+rVV10": [-0.11, 0.59, 8.0, 8.9, 9.5], "optB88-vdW": [0.08, 0.73, 6.6, 7.7, 8.5], "RPBE": [0.13, 0.79, 6.0, 7.2, 8.1], "bonds_at_the_saddle": "C–H 1.52 Å", "log10_prefactor": 14.1}, {"step": "cyclo[CCCH2CHCHCCH2CH]* → cyclo[CCCH2CHCHCCHCH]* + H*", "rev-vdW-DF2": [-0.29, 0.53, 9.0, 9.7, 10.3], "r²SCAN+rVV10": [-0.36, 0.49, 9.4, 10.1, 10.6], "optB88-vdW": [-0.18, 0.66, 7.6, 8.6, 9.3], "RPBE": [-0.19, 0.64, 7.9, 8.8, 9.5], "bonds_at_the_saddle": "C–H 1.49 Å", "log10_prefactor": 14.4}, {"step": "cyclo[CCCH2CHCHCCHCH]* → cyclo[CCCHCHCCHCHCH]* + H*", "rev-vdW-DF2": [-0.32, 0.69, 7.0, 8.1, 8.8], "r²SCAN+rVV10": [-0.42, 0.64, 7.4, 8.4, 9.2], "optB88-vdW": [-0.28, 0.76, 6.1, 7.4, 8.3], "RPBE": [-0.28, 0.75, 6.2, 7.5, 8.3], "bonds_at_the_saddle": "C–H 1.48 Å", "log10_prefactor": 14.1}, {"step": "cyclo[CCCHCHCCHCHCH]* → CCHCHCHCCHCHC*", "rev-vdW-DF2": [-0.56, 0.98, 3.1, 4.8, 6.1], "r²SCAN+rVV10": [-0.74, 0.96, 3.2, 4.9, 6.2], "optB88-vdW": [-0.52, 1.02, 2.5, 4.4, 5.7], "RPBE": [-0.53, 1.0, 2.8, 4.6, 5.9], "bonds_at_the_saddle": "C–C 1.95 Å", "log10_prefactor": 13.4}, {"step": "cyclo[C(CHCH3)CHCHCHCH]* → cyclo[C(CHCH2)CHCHCHCH]* + H*", "rev-vdW-DF2": [-0.15, 0.6, 7.4, 8.3, 9.0], "r²SCAN+rVV10": [-0.24, 0.57, 7.7, 8.6, 9.2], "optB88-vdW": [-0.04, 0.71, 6.2, 7.4, 8.2], "RPBE": [0.04, 0.75, 5.9, 7.1, 7.9], "bonds_at_the_saddle": "C–H 1.34 Å", "log10_prefactor": 13.6}, {"step": "cyclo[C(CHCH2)CHCHCHCH]* → cyclo[C(CHCH)CHCHCHCH]* + H*", "rev-vdW-DF2": [0.0, 0.54, 8.7, 9.5, 10.0], "r²SCAN+rVV10": [-0.07, 0.51, 9.0, 9.7, 10.2], "optB88-vdW": [0.11, 0.64, 7.6, 8.5, 9.2], "RPBE": [0.12, 0.66, 7.4, 8.4, 9.1], "bonds_at_the_saddle": "C–H 1.61 Å", "log10_prefactor": 14.2}, {"step": "cyclo[C(CHCH)CHCHCHCH]* → cyclo[C(CHC)CHCHCHCH]* + H*", "rev-vdW-DF2": [0.0, 0.55, 8.5, 9.3, 9.9], "r²SCAN+rVV10": [-0.05, 0.56, 8.4, 9.3, 9.9], "optB88-vdW": [0.05, 0.62, 7.8, 8.8, 9.4], "RPBE": [0.02, 0.59, 8.0, 9.0, 9.6], "bonds_at_the_saddle": "C–H 1.59 Å", "log10_prefactor": 14.2}, {"step": "CCHCHCHCCHCHC* → CCHCHCHC* + CHCHC*", "rev-vdW-DF2": [0.22, 1.32, 0.3, 2.7, 4.4], "r²SCAN+rVV10": [0.16, 1.37, -0.3, 2.2, 4.0], "optB88-vdW": [0.2, 1.28, 0.7, 3.0, 4.7], "RPBE": [0.06, 1.23, 1.3, 3.5, 5.1], "bonds_at_the_saddle": "C–C 2.01 Å", "log10_prefactor": 14.3}, {"step": "cyclo[C(CHC)CHCHCHCH]* → CHCHCHC(CH)CHC*", "rev-vdW-DF2": [0.55, 1.17, 0.9, 3.0, 4.5], "r²SCAN+rVV10": [0.51, 1.19, 0.7, 2.8, 4.3], "optB88-vdW": [0.66, 1.26, -0.1, 2.2, 3.8], "RPBE": [0.67, 1.26, -0.1, 2.2, 3.8], "bonds_at_the_saddle": "C–C 1.99 Å", "log10_prefactor": 13.3}, {"step": "CHCHCHC(CH)CHC* → CCHCHC(CH)CHC* + H*", "rev-vdW-DF2": [-0.14, 0.44, 9.7, 10.4, 10.8], "r²SCAN+rVV10": [-0.21, 0.41, 10.0, 10.6, 11.0], "optB88-vdW": [-0.07, 0.51, 9.0, 9.8, 10.3], "RPBE": [-0.1, 0.49, 9.2, 9.9, 10.5], "bonds_at_the_saddle": "C–H 1.59 Å", "log10_prefactor": 14.2}, {"step": "CCHCHC(CH)CHC* → CCHCHC(C)CHC* + H*", "rev-vdW-DF2": [-0.15, 0.42, 10.3, 10.9, 11.3], "r²SCAN+rVV10": [-0.17, 0.44, 10.0, 10.7, 11.1], "optB88-vdW": [-0.15, 0.42, 10.2, 10.8, 11.3], "RPBE": [-0.29, 0.3, 11.5, 11.9, 12.2], "bonds_at_the_saddle": "C–H 1.59 Å", "log10_prefactor": 14.6}, {"step": "CCHCHC(C)CHC* → CCHCHCCHC* + C*", "rev-vdW-DF2": [0.17, 1.19, 0.7, 2.9, 4.4], "r²SCAN+rVV10": [-0.02, 1.19, 0.7, 2.8, 4.4], "optB88-vdW": [0.27, 1.19, 0.7, 2.9, 4.4], "RPBE": [0.36, 1.22, 0.4, 2.6, 4.1], "bonds_at_the_saddle": "C–C 2.33 Å", "log10_prefactor": 13.3}, {"step": "CCHCHCCHC* → CHCCHCHC* + C*", "rev-vdW-DF2": [0.24, 1.34, -0.4, 2.0, 3.8], "r²SCAN+rVV10": [0.23, 1.43, -1.3, 1.3, 3.1], "optB88-vdW": [0.16, 1.23, 0.8, 3.0, 4.6], "RPBE": [0.08, 1.16, 1.5, 3.6, 5.1], "bonds_at_the_saddle": "C–C 2.15 Å", "log10_prefactor": 13.8}, {"step": "CHCCHCHC* → CCHCHC* + CH*", "rev-vdW-DF2": [-0.42, 0.83, 4.2, 5.6, 6.7], "r²SCAN+rVV10": [-0.61, 0.8, 4.5, 5.9, 6.9], "optB88-vdW": [-0.27, 0.89, 3.6, 5.1, 6.3], "RPBE": [-0.22, 0.88, 3.6, 5.2, 6.3], "bonds_at_the_saddle": "C–C 2.35 Å", "log10_prefactor": 13.0}, {"step": "CH* → C* + H*", "rev-vdW-DF2": [0.28, 1.03, 3.5, 5.2, 6.4], "r²SCAN+rVV10": [0.17, 0.98, 3.9, 5.6, 6.8], "optB88-vdW": [0.35, 1.09, 2.8, 4.6, 5.9], "RPBE": [0.37, 1.1, 2.7, 4.5, 5.9], "bonds_at_the_saddle": "C–H 1.61 Å", "log10_prefactor": 14.2}, {"step": "CCHC* + H* → CHCHC*", "times": "2", "rev-vdW-DF2": [-0.23, 0.52, 7.6, 8.6, 9.3], "r²SCAN+rVV10": [-0.19, 0.57, 7.2, 8.2, 9.0], "optB88-vdW": [-0.32, 0.52, 7.6, 8.6, 9.3], "RPBE": [-0.29, 0.52, 7.6, 8.6, 9.3], "bonds_at_the_saddle": "C–H 1.63 Å", "log10_prefactor": 13.2}, {"step": "CHCHC* + C* → CCHCHC*", "times": "3", "rev-vdW-DF2": [-0.54, 0.99, 2.3, 4.2, 5.5], "r²SCAN+rVV10": [-0.39, 1.15, 0.7, 2.8, 4.3], "optB88-vdW": [-0.56, 1.0, 2.2, 4.1, 5.4], "RPBE": [-0.59, 0.99, 2.4, 4.2, 5.5], "bonds_at_the_saddle": "C–C 2.08 Å", "log10_prefactor": 12.9}, {"step": "Rh* → Rh(s)", "reaction_energy_eV": {"rev-vdW-DF2": -1.55, "r²SCAN+rVV10": -1.62, "optB88-vdW": -1.47, "RPBE": -1.36}}]}, {"dose": "HCHO", "sum": "CCHCHCHC* + 4 CCHCHC* + 39/2 HCHO(g) + 12 H* → 2 CCHC* + 39/2 CO(g) + 15 CH4(g)", "steps": [{"step": "HCHO(g) → HCHO*", "times": "39/2", "rev-vdW-DF2": [-1.13, 0.0, 5.2, 5.1, 5.1], "r²SCAN+rVV10": [-1.4, 0.0, 5.2, 5.1, 5.1], "optB88-vdW": [-1.11, 0.0, 5.2, 5.1, 5.1], "RPBE": [-0.34, 0.0, 3.7, 3.3, 3.1]}, {"step": "HCHO* → HCO* + H*", "times": "39/2", "rev-vdW-DF2": [-0.52, 0.13, 13.0, 13.0, 13.1], "r²SCAN+rVV10": [-0.57, 0.11, 13.0, 13.1, 13.1], "optB88-vdW": [-0.43, 0.22, 12.1, 12.3, 12.5], "RPBE": [-0.49, 0.14, 13.0, 13.0, 13.1], "bonds_at_the_saddle": "C–H 1.40 Å", "log10_prefactor": 14.2}, {"step": "HCO* → CO* + H*", "times": "39/2", "rev-vdW-DF2": [-1.08, 0.34, 10.3, 10.8, 11.2], "r²SCAN+rVV10": [-1.15, 0.31, 10.7, 11.2, 11.5], "optB88-vdW": [-1.01, 0.39, 9.8, 10.4, 10.9], "RPBE": [-1.15, 0.35, 10.2, 10.8, 11.2], "bonds_at_the_saddle": "C–H 1.19 Å", "log10_prefactor": 13.9}, {"step": "CO* → CO(g)", "times": "39/2", "rev-vdW-DF2": [2.1, 2.1, -5.7, -1.9, 0.7], "r²SCAN+rVV10": [2.3, 2.3, -7.8, -3.7, -0.8], "optB88-vdW": [2.0, 2.0, -4.6, -1.0, 1.5], "RPBE": [1.58, 1.58, -0.2, 2.7, 4.6], "log10_prefactor": 16.6}, {"step": "CCHCHC* + H* → CHCHCHC*", "times": "5", "rev-vdW-DF2": [0.25, 0.58, 7.1, 8.2, 9.0], "r²SCAN+rVV10": [0.31, 0.62, 6.7, 7.8, 8.7], "optB88-vdW": [0.21, 0.58, 7.0, 8.1, 8.9], "RPBE": [0.23, 0.59, 7.0, 8.1, 8.9], "bonds_at_the_saddle": "C–H 1.57 Å", "log10_prefactor": 13.3}, {"step": "CHCHCHC* → CHCHC* + CH*", "times": "6", "rev-vdW-DF2": [0.0, 0.92, 3.6, 5.3, 6.4], "r²SCAN+rVV10": [-0.09, 0.96, 3.2, 4.9, 6.1], "optB88-vdW": [0.0, 0.94, 3.4, 5.1, 6.3], "RPBE": [-0.01, 0.94, 3.5, 5.1, 6.3], "bonds_at_the_saddle": "C–C 1.94 Å", "log10_prefactor": 13.4}, {"step": "CCHCHCHC* + CHCHC* → CCHCHCHCCHCHC*", "rev-vdW-DF2": [-0.22, 1.1, 1.2, 3.2, 4.7], "r²SCAN+rVV10": [-0.16, 1.21, -0.1, 2.2, 3.8], "optB88-vdW": [-0.2, 1.08, 1.4, 3.4, 4.8], "RPBE": [-0.06, 1.16, 0.5, 2.7, 4.2], "bonds_at_the_saddle": "C–C 2.01 Å", "log10_prefactor": 12.9}, {"step": "CCHCHCHCCHCHC* → CHCHCHC* + CCHCHC*", "rev-vdW-DF2": [0.26, 1.37, -0.4, 2.1, 3.9], "r²SCAN+rVV10": [0.2, 1.45, -1.3, 1.3, 3.2], "optB88-vdW": [0.35, 1.34, -0.1, 2.3, 4.1], "RPBE": [0.24, 1.23, 1.1, 3.3, 4.9], "bonds_at_the_saddle": "C–C 1.98 Å", "log10_prefactor": 14.1}, {"step": "CHCHC* → CCHC* + H*", "times": "5", "rev-vdW-DF2": [0.23, 0.75, 6.4, 7.6, 8.4], "r²SCAN+rVV10": [0.19, 0.75, 6.4, 7.6, 8.4], "optB88-vdW": [0.32, 0.84, 5.5, 6.8, 7.8], "RPBE": [0.29, 0.81, 5.8, 7.1, 8.0], "bonds_at_the_saddle": "C–H 1.63 Å", "log10_prefactor": 14.2}, {"step": "CCHC* → CHC* + C*", "times": "3", "rev-vdW-DF2": [-0.02, 1.13, 2.1, 4.2, 5.6], "r²SCAN+rVV10": [-0.18, 1.13, 2.2, 4.2, 5.6], "optB88-vdW": [0.04, 1.13, 2.2, 4.2, 5.6], "RPBE": [0.07, 1.18, 1.6, 3.7, 5.2], "bonds_at_the_saddle": "C–C 2.15 Å", "log10_prefactor": 14.1}, {"step": "CHC* + H* → C2H2*", "times": "3", "rev-vdW-DF2": [-0.27, 0.7, 6.0, 7.3, 8.3], "r²SCAN+rVV10": [-0.17, 0.75, 5.4, 6.8, 7.8], "optB88-vdW": [-0.4, 0.7, 6.0, 7.3, 8.3], "RPBE": [-0.39, 0.7, 6.0, 7.3, 8.2], "bonds_at_the_saddle": "C–H 1.61 Å", "log10_prefactor": 13.5}, {"step": "C2H2* → 2 CH*", "times": "3", "rev-vdW-DF2": [-0.46, 0.68, 6.0, 7.1, 8.0], "r²SCAN+rVV10": [-0.57, 0.65, 6.3, 7.4, 8.2], "optB88-vdW": [-0.4, 0.73, 5.4, 6.7, 7.6], "RPBE": [-0.4, 0.72, 5.5, 6.8, 7.7], "bonds_at_the_saddle": "C–C 2.31 Å", "log10_prefactor": 13.1}, {"step": "C* + H* → CH*", "times": "3", "rev-vdW-DF2": [-0.28, 0.74, 5.5, 6.9, 7.8], "r²SCAN+rVV10": [-0.17, 0.82, 4.7, 6.2, 7.3], "optB88-vdW": [-0.35, 0.74, 5.5, 6.9, 7.9], "RPBE": [-0.37, 0.73, 5.6, 7.0, 8.0], "bonds_at_the_saddle": "C–H 1.61 Å", "log10_prefactor": 13.4}, {"step": "CH* + H* → CH2*", "times": "15", "rev-vdW-DF2": [0.59, 0.64, 6.3, 7.5, 8.4], "r²SCAN+rVV10": [0.65, 0.69, 5.7, 7.1, 8.0], "optB88-vdW": [0.56, 0.64, 6.3, 7.6, 8.4], "RPBE": [0.55, 0.62, 6.6, 7.8, 8.6], "bonds_at_the_saddle": "C–H 1.44 Å", "log10_prefactor": 13.2}, {"step": "CH2* + H* → CH3*", "times": "15", "rev-vdW-DF2": [0.18, 0.59, 6.7, 7.9, 8.7], "r²SCAN+rVV10": [0.23, 0.64, 6.1, 7.4, 8.3], "optB88-vdW": [0.12, 0.58, 6.8, 7.9, 8.8], "RPBE": [0.14, 0.58, 6.8, 7.9, 8.8], "bonds_at_the_saddle": "C–H 1.58 Å", "log10_prefactor": 13.1}, {"step": "CH3* + H* → CH4*", "times": "15", "rev-vdW-DF2": [0.05, 0.67, 6.7, 8.0, 9.0], "r²SCAN+rVV10": [0.22, 0.79, 5.3, 6.9, 8.1], "optB88-vdW": [-0.15, 0.57, 7.7, 8.9, 9.8], "RPBE": [-0.47, 0.44, 9.0, 10.0, 10.7], "bonds_at_the_saddle": "C–H 1.55 Å", "log10_prefactor": 13.9}, {"step": "CH4* → CH4(g)", "times": "15", "rev-vdW-DF2": [0.14, 0.14, 11.2, 11.3, 11.3], "r²SCAN+rVV10": [0.21, 0.21, 10.6, 10.8, 10.9], "optB88-vdW": [0.19, 0.19, 10.8, 10.9, 11.0], "RPBE": [-0.11, 0.0, 13.0, 13.1, 13.1], "log10_prefactor": 12.6}]}]}, "competing_reactions": {"fastest_steps_of_each_reactant_and_ligand": {"Rh(EtCp)(cod)*": [{"step": "Rh(EtCp)(cod)* → Rh(cyclo[C(CHCH3)CHCHCHCH])(cod)* + H*", "values": "as above"}, {"step": "Rh(EtCp)(cod)* → Rh(cyclo[CH2CH2CHCHCH2CHCHCH])(EtCp)* + H*", "rev-vdW-DF2": [-1.77, 0.65, 7.1, 8.1, 8.8], "r²SCAN+rVV10": [-2.12, 0.65, 7.1, 8.1, 8.8], "optB88-vdW": [-1.59, 0.65, 7.0, 8.0, 8.7], "RPBE": [-0.25, 0.82, 5.3, 6.6, 7.5], "bonds_at_the_saddle": "C–H 1.57 Å", "log10_prefactor": 13.8}, {"step": "Rh(EtCp)(cod)* → Rh(cod)* + (EtCp)*", "note": "Its top isn't a converged saddle, but is held where a learned potential's was.", "rev-vdW-DF2": [-2.12, 0.65, 5.8, 6.9, 7.8], "r²SCAN+rVV10": [-2.32, 0.65, 5.7, 6.9, 7.7], "optB88-vdW": [-2.09, 0.7, 5.2, 6.5, 7.4], "RPBE": [-1.4, 0.75, 4.7, 6.0, 7.0], "log10_prefactor": 12.6}, {"step": "Rh(EtCp)(cod)* → Rh(EtCp)(cod)(g)", "rev-vdW-DF2": [1.56, 1.56, 1.2, 4.0, 6.0], "r²SCAN+rVV10": [1.96, 1.96, -3.0, 0.5, 3.0], "optB88-vdW": [1.63, 1.63, 0.5, 3.5, 5.5], "RPBE": [-0.37, 0.0, 13.0, 13.1, 13.1], "log10_prefactor": 17.8}], "HCHO*": [{"step": "HCHO* → HCO* + H*", "values": "as above"}, {"step": "HCHO* → HCHO(g)", "rev-vdW-DF2": [1.13, 1.13, 6.0, 7.9, 9.3], "r²SCAN+rVV10": [1.4, 1.4, 3.2, 5.6, 7.3], "optB88-vdW": [1.11, 1.11, 6.2, 8.1, 9.4], "RPBE": [0.34, 0.34, 13.0, 13.1, 13.1], "log10_prefactor": 17.9}, {"step": "HCHO* → CH2* + O*", "rev-vdW-DF2": [-0.33, 1.1, 2.1, 4.1, 5.5], "r²SCAN+rVV10": [-0.43, 1.14, 1.7, 3.7, 5.2], "optB88-vdW": [-0.24, 1.08, 2.3, 4.2, 5.6], "RPBE": [-0.23, 1.13, 1.8, 3.9, 5.3], "bonds_at_the_saddle": "C–O 2.04 Å", "log10_prefactor": 13.8}], "(EtCp)*": [{"step": "(EtCp)* → cyclo[C(CHCH3)CHCHCHCH]* + H*", "rev-vdW-DF2": [-0.46, 0.34, 10.3, 10.8, 11.2], "r²SCAN+rVV10": [-0.56, 0.31, 10.7, 11.1, 11.4], "optB88-vdW": [-0.39, 0.43, 9.4, 10.1, 10.5], "RPBE": [-0.27, 0.48, 8.9, 9.7, 10.2], "bonds_at_the_saddle": "C–H 1.42 Å", "log10_prefactor": 13.8}], "cod*": [{"step": "cod* → cyclo[CH2CH2CHCHCH2CHCHCH]* + H*", "rev-vdW-DF2": [-0.63, 0.23, 11.5, 11.7, 11.9], "r²SCAN+rVV10": [-0.7, 0.22, 11.5, 11.7, 11.9], "optB88-vdW": [-0.54, 0.31, 10.6, 11.0, 11.3], "RPBE": [-0.46, 0.35, 10.1, 10.6, 11.0], "bonds_at_the_saddle": "C–H 1.33 Å", "log10_prefactor": 13.7}, {"step": "cod* → cod(g)", "rev-vdW-DF2": [2.06, 2.06, -3.5, 0.4, 3.1], "r²SCAN+rVV10": [2.57, 2.57, -9.0, -4.1, -0.8], "optB88-vdW": [1.95, 1.95, -2.3, 1.3, 3.9], "RPBE": [-0.06, 0.0, 13.0, 13.1, 13.1], "log10_prefactor": 18.5}]}, "the_precursor_alone": {"about": "One dose and purge of the precursor on the clean face at 400 °C, in rev-vdW-DF2's simulation.", "gases_given_off_less_taken_up_per_nm2": {"H2(g)": 8.6, "Rh(EtCp)(cod)(g)": -1.2}, "left_on_each_nm2": {"CCHCHC(C)CHC*": 1.5, "CCHCHCHC*": 0.98, "CCHCHC*": 0.88}, "one_of_its_routes": "Rh(EtCp)(cod)(g) → Rh(s) + CCHCHC(C)CHC* + 2 CCHCHC* + 7 H2(g)", "steps": [{"step": "Rh(EtCp)(cod)(g) → Rh(EtCp)(cod)*", "values": "as above"}, {"step": "Rh(EtCp)(cod)* → Rh(cyclo[C(CHCH3)CHCHCHCH])(cod)* + H*", "values": "as above"}, {"step": "Rh(cyclo[C(CHCH3)CHCHCHCH])(cod)* → Rh(cod)* + cyclo[C(CHCH3)CHCHCHCH]*", "values": "as above"}, {"step": "Rh(cod)* → Rh(cyclo[CH2CH2CHCHCH2CHCHCH])* + H*", "values": "as above"}, {"step": "Rh(cyclo[CH2CH2CHCHCH2CHCHCH])* → Rh* + cyclo[CH2CH2CHCHCH2CHCHCH]*", "values": "as above"}, {"step": "cyclo[CH2CH2CHCHCH2CHCHCH]* → cyclo[CH2CHCHCHCH2CHCHCH]* + H*", "values": "as above"}, {"step": "cyclo[CH2CHCHCHCH2CHCHCH]* → cyclo[CCHCH2CHCHCHCH2CH]* + H*", "values": "as above"}, {"step": "cyclo[CCHCH2CHCHCHCH2CH]* → cyclo[CCCH2CHCHCHCH2CH]* + H*", "values": "as above"}, {"step": "cyclo[CCCH2CHCHCHCH2CH]* → cyclo[CCCH2CHCHCCH2CH]* + H*", "values": "as above"}, {"step": "cyclo[CCCH2CHCHCCH2CH]* → cyclo[CCCH2CHCHCCHCH]* + H*", "values": "as above"}, {"step": "cyclo[CCCH2CHCHCCHCH]* → cyclo[CCCHCHCCHCHCH]* + H*", "values": "as above"}, {"step": "cyclo[CCCHCHCCHCHCH]* → CCHCHCHCCHCHC*", "values": "as above"}, {"step": "cyclo[C(CHCH3)CHCHCHCH]* → cyclo[C(CHCH2)CHCHCHCH]* + H*", "values": "as above"}, {"step": "cyclo[C(CHCH2)CHCHCHCH]* → cyclo[C(CHCH)CHCHCHCH]* + H*", "values": "as above"}, {"step": "cyclo[C(CHCH)CHCHCHCH]* → cyclo[C(CHC)CHCHCHCH]* + H*", "values": "as above"}, {"step": "CCHCHCHCCHCHC* → CHCHCHC* + CCHCHC*", "values": "as above"}, {"step": "cyclo[C(CHC)CHCHCHCH]* → CHCHCHC(CH)CHC*", "values": "as above"}, {"step": "CHCHCHC(CH)CHC* → CCHCHC(CH)CHC* + H*", "values": "as above"}, {"step": "CCHCHC(CH)CHC* → CCHCHC(C)CHC* + H*", "values": "as above"}, {"step": "CHCHCHC* → CCHCHC* + H*", "rev-vdW-DF2": [-0.25, 0.33, 10.8, 11.2, 11.5], "r²SCAN+rVV10": [-0.31, 0.3, 11.0, 11.4, 11.7], "optB88-vdW": [-0.21, 0.38, 10.2, 10.7, 11.1], "RPBE": [-0.23, 0.36, 10.4, 10.9, 11.3], "bonds_at_the_saddle": "C–H 1.57 Å", "log10_prefactor": 14.1}, {"step": "2 H* → H2*, with no saddle by assumption", "times": "7", "note": "Many starts of H2* fell apart as they relaxed on the learned potential PET-MAD, so the simulation lets it split and rejoin with no saddle, beside any path that has one. DFT didn't test that.", "reaction_energy_eV": {"rev-vdW-DF2": 0.57, "r²SCAN+rVV10": 0.62, "optB88-vdW": 0.53, "RPBE": 0.53}}, {"step": "H2* → H2(g)", "times": "7", "rev-vdW-DF2": [0.47, 0.47, 9.4, 10.2, 10.7], "r²SCAN+rVV10": [0.65, 0.65, 7.4, 8.6, 9.3], "optB88-vdW": [0.39, 0.39, 10.3, 10.9, 11.3], "RPBE": [0.22, 0.22, 12.0, 12.3, 12.6], "log10_prefactor": 14.3}, {"step": "Rh* → Rh(s)", "values": "as above"}]}, "by_thermodynamics": {"about": "Each reactant's most favourable overall reaction by itself or with the film, whatever its rate, among the calculated solids and this network's gases, by rev-vdW-DF2's free energy at 300 °C.", "Rh(EtCp)(cod)": {"reaction": "Rh(EtCp)(cod)(g) → Rh(s) + 39/4 C(s) + 21/4 CH4(g)", "electronic energy, and free energy at 200, 300 and 400 °C with each gas at 1 bar, in eV": {"rev-vdW-DF2": [-5.4, -8.44, -9.0, -9.54], "r²SCAN+rVV10": [-5.55, -8.59, -9.15, -9.69], "optB88-vdW": [-5.59, -8.63, -9.19, -9.73], "RPBE": [-4.87, -7.9, -8.46, -9.0]}, "agreement": "The functionals agree on the sign at 300 °C, where they differ by up to 0.73 eV, or 8% of its mean size."}, "HCHO": {"reaction": "HCHO(g) → 1/2 CO2(g) + 1/2 CH4(g)", "electronic energy, and free energy at 200, 300 and 400 °C with each gas at 1 bar, in eV": {"rev-vdW-DF2": [-1.35, -1.21, -1.19, -1.17], "r²SCAN+rVV10": [-1.45, -1.31, -1.29, -1.28], "optB88-vdW": [-1.33, -1.19, -1.17, -1.15], "RPBE": [-1.36, -1.22, -1.21, -1.19]}, "agreement": "The functionals agree on the sign at 300 °C, where they differ by up to 0.12 eV, or 10% of its mean size."}}, "decomposition_in_the_gas": {"method": "Single points in Gaussian bases in our DFT code, on PBE0-D3(BJ) structures, for the single steps that a search with the learned potential OrbMol-v2 found likeliest. Saddles have transition-state theory's rates, and bonds that break without one a ceiling, from rejoining at every collision. The rates are for 10 Pa of the vapour in 100 Pa of N2, and are forward ones alone, so less is lost where the products rejoin. Surfaces, chains and routes of several steps aren't counted, and can be far faster. Against 5 measured rates of silanes' and aluminium alkyls' eliminations at high pressure, the rates were off by a mean factor of 18.1 in ωB97M-V, 19.8 in PBE0-D3(BJ) and 86.0 in r²SCAN-D4. As free-energy barriers, in ωB97M-V, 8 differences between them of over 0.2 eV (0.68 on average) were 29% off, and 100% had the right sign. So ωB97M-V missed our pass mark (tenfold, with differences under 50% off and 85% right in sign). No transition metal's rate was checked, nor the slowing at low pressure. These rates aren't in the simulation.", "Rh(EtCp)(cod)": {"fastest_at_400_°C": "Rh(EtCp)(cod) → Rh(EtCp) + cod", "doubts": ["A cyclic diene can pass its hydrogens to the metal and on to another ligand, or lose them as H2, in several steps, which the total lacks.", "Some of these results are doubtful; see the notes after them."], "log10 of a ceiling on the calculated channels' forward rate per second at 200, 300 and 400 °C": {"ωB97M-V": [-15.5, -9.0, -4.5], "PBE0-D3(BJ)": [-16.2, -10.0, -5.5], "r²SCAN-D4": [-12.9, -7.2, -3.3], "ωB97M(2)": [-18.1, -11.7, -7.0]}, "notes_on_the_results": {"doubts": ["The fastest channel, Rh(EtCp)(cod) → Rh(EtCp) + cod, needs a change of spin, so its real rate may be lower by many powers of ten.", "ωB97M-V's energy of Rh(EtCp)(cod) → Rh(EtCp) + cod is 54 kJ/mol below CCSD(T)'s 402 (both electronic), so the main value is unsure."]}}, "HCHO": {"fastest_at_400_°C": "HCHO → CO + H2", "log10 of the calculated channels' forward rate per second at 200, 300 and 400 °C": {"ωB97M-V": [-27.2, -20.6, -16.0], "PBE0-D3(BJ)": [-26.6, -20.1, -15.5], "r²SCAN-D4": [-25.1, -18.9, -14.5], "ωB97M(2)": [-28.1, -21.3, -16.5], "CCSD(T)": [-27.1, -20.5, -15.9]}}}}, "simulated_growth": {"about": "Simulated every 25 °C. Growth is the metal's atoms a nm² in the last cycle, and counts from 0.15. It's unlimited, as in chemical vapour deposition, if it's over 30 or if a dose of the precursor by itself still deposits over a quarter as much after 200 to 1,900 s of it, on the shared steps, which lack any traps or routes that this cycle's add. That deposit may then still be changing, by tenfold or more. What one reactant deposits otherwise is named at about that share, and etching is a net loss of the metal. Such rates assume an endless supply of gas. Self-limited growth needn't be saturated, since the cycle may clear the residues that stop a reactant by itself. A window is where growth is self-limited, the metal's share of the deposit is within 9 at.% of the film's, the precursor doesn't go on depositing with its residues, and no foreign solid is named. One is named only if it's favoured at the end of every dose (in unlimited growth, of the precursor's), among the elements and the incomplete set of compounds, nearly all binary, that were calculated. The face also has to hold over one atom a nm² of each of its foreign elements, even if only in whole ligands, so a solid may be favoured within a window too. Of several, the one that gains most for each of its atoms is named, though another may be more stable. All four functionals put every checked deposition from a halide, a carbonyl or RuO4 too far uphill, by about half of its enthalpy's mean size, so a lack of growth, or etching, may be false even where they agree.", "doubt": "The precursor's carbon has no sink in the model's main runs, so any that stays shuts the face, and limits the growth by assumption. A lack of deposition by the precursor alone, or a window's upper end, is therefore no sign that it's stable. In the other limit, if its carbon can also become graphite with no barrier, which may be too easy, the precursor alone first goes on depositing at 325 °C in rev-vdW-DF2. Only bare C atoms and chains become graphite, so any other fragments can jam the face, and delay that by over 100 K.", "rev-vdW-DF2": {"outcomes": {"50 to 75 °C": "no growth of Rh", "100 to 650 °C": "no growth of Rh, with solid C favoured"}, "°C": [100, 150, 200, 250, 300, 350, 400], "Rh in a cycle": [0, 0, 0, 0, 0, 0, 0], "Rh from the precursor alone, with no sink for its carbon": [0, 0, 0, 0, 0, 0, 0], "Rh from the precursor alone, if its residues can form solids, and its carbon graphite, with no barrier": [0, 0, 0, 0.0077, 0, 1.5, 2.5], "C left in broken ligands by its first dose": [17, 21, 21, 20, 20, 19, 19], "at_400_°C_where_the_cycles_give_no_growth": {"left_on_each_nm2": {"CCHCHCHC*": 2.1, "CCHCHC*": 0.85, "CCHCHC(C)CHC*": 0.68}, "most_limiting_step": "C2H2* → C2H2(g), in the dose and purge of HCHO. Its barrier on the bare face is 2.86 eV. Made ten times faster both ways, it raises the growth a few cycles later from 0.00064 to 0.011, the most of 44 tried that pile up no residue. Over the last 20 of 200 more cycles the mean growth is 0.011 with that haste, and 0.00064 without."}}, "r²SCAN+rVV10": {"outcomes": {"50 to 75 °C": "no growth of Rh", "100 to 650 °C": "no growth of Rh, with solid C favoured"}, "°C": [100, 150, 200, 250, 300, 350, 400], "Rh in a cycle": [0, 0, 0, 0, 0, 0, 0], "Rh from the precursor alone, with no sink for its carbon": [0, 0, 0, 0, 0, 0, 0], "Rh from the precursor alone, if its residues can form solids, and its carbon graphite, with no barrier": [0, 0, 0, 0, 0, 1.1, 2.0], "C left in broken ligands by its first dose": [17, 22, 22, 21, 20, 20, 19], "at_400_°C_where_the_cycles_give_no_growth": {"left_on_each_nm2": {"CCHCHCHC*": 3.3, "CCHCHC*": 0.47, "CCHCHC(C)CHC*": 0.083}, "most_limiting_step": "C2H2* → C2H2(g), in the dose and purge of HCHO. Its barrier on the bare face is 3.15 eV. Made ten times faster both ways, it raises the growth a few cycles later from 0.0019 to 0.012, the most of 44 tried that pile up no residue. Over the last 20 of 200 more cycles the mean growth is 0.012 with that haste, and 0.0019 without."}}, "optB88-vdW": {"outcomes": {"50 °C": "no growth of Rh", "75 to 650 °C": "no growth of Rh, with solid C favoured"}, "°C": [100, 150, 200, 250, 300, 350, 400], "Rh in a cycle": [0, 0, 0, 0, 0, 0, 0], "Rh from the precursor alone, with no sink for its carbon": [0.017, 0, 0, 0, 0, 0, 0], "Rh from the precursor alone, if its residues can form solids, and its carbon graphite, with no barrier": [0.017, 0, 0, 0, 0, 1.3, 2.7], "C left in broken ligands by its first dose": [17, 19, 21, 20, 20, 19, 19], "at_400_°C_where_the_cycles_give_no_growth": {"left_on_each_nm2": {"CCHCHCHC*": 2.6, "CCHCHC(C)CHC*": 0.61, "CCHCHC*": 0.43}, "most_limiting_step": "C2H2* → C2H2(g), in the dose and purge of HCHO. Its barrier on the bare face is 2.71 eV. Made ten times faster both ways, it raises the growth a few cycles later from 0.00095 to 0.017, the most of 47 tried that pile up no residue. Over the last 20 of 200 more cycles the mean growth is 0.017 with that haste, and 0.00095 without."}}, "RPBE": {"outcomes": {"50 to 650 °C": "no growth of Rh"}, "°C": [100, 150, 200, 250, 300, 350, 400], "Rh in a cycle": [0, 0, 0, 0, 0, 0, 0], "Rh from the precursor alone, with no sink for its carbon": [0, 0, 0, 0, 0, 0, 0], "Rh from the precursor alone, if its residues can form solids, and its carbon graphite, with no barrier": [0, 0, 0, 0, 0, 0, 0], "C left in broken ligands by its first dose": [0, 0, 0, 0, 0, 0, 0], "at_400_°C_where_the_cycles_give_no_growth": {"left_on_each_nm2": {"C*": 0.16}, "most_limiting_step": "Rh(EtCp)(cod)* → Rh(cyclo[C(CHCH3)CHCHCHCH])(cod)* + H*, in the dose and purge of Rh(EtCp)(cod). Its barrier on the bare face is 0.69 eV. Made ten times faster both ways, it raises the growth a few cycles later from 1e-07 to 8.8e-07, the most of 59 tried that pile up no residue. Over the last 20 of 200 more cycles the mean growth is 7.6e-07 with that haste, and 8.8e-08 without."}}, "rev-vdW-DF2, if every adsorbate crowds every other": {"50 to 600 °C": "no growth of Rh, with solid C favoured", "625 to 650 °C": "self-limited growth, with solid C favoured"}}, "one_simulated_cycle": {"about": "Cycle 17 of rev-vdW-DF2's simulation at 400 °C, on each nm². Only the largest amounts are given.", "doses": [{"dose": "Rh(EtCp)(cod)", "gases_given_off_less_taken_up": {"H2(g)": 0.047}, "left_after_its_purge": {"CCHCHCHC*": 2.1, "CCHCHC(C)CHC*": 0.79, "CCHCHC*": 0.74}}, {"dose": "HCHO", "gases_given_off_less_taken_up": {"HCHO(g)": -51000, "CO(g)": 51000, "H2(g)": 51000, "CO2(g)": 0.013, "C2H2(g)": 0.011}, "left_after_its_purge": {"CCHCHCHC*": 2.1, "CCHCHC*": 0.85, "CCHCHC(C)CHC*": 0.68}}]}, "simulated_window_up_to_400_°C": {"rev-vdW-DF2": "none", "r²SCAN+rVV10": "none", "optB88-vdW": "none", "RPBE": "none", "agreement": "No functional has one.", "rev-vdW-DF2, if every adsorbate crowds every other": "none"}}